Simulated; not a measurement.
{"formula": "TlIn5Se8", "space_group": "C2/m", "property": "relaxed structure and formation energy", "method": {"name": "r²SCAN+rVV10", "program": "our DFT code"}, "notes": ["A learned potential took the relaxation's first steps, and DFT finished it. No distortion of lower symmetry was looked for, except any that an order of spins or orbitals brings, so the crystal may be unstable against one.", "The values with spin–orbit coupling rest on a further run, with no atom moved. All the others leave it out. In our tests on six compounds, our DFT code and VASP differed by 0.01 eV per atom on average in the coupling's effect on the formation energy.", "The hull is built from a list of measured and predicted phases of these elements, in the same method. Most of those were relaxed by a learned potential and then loosely by DFT, which in a few left the potential's cell as it was.", "Without spin–orbit coupling, which lowers free atoms of Tl, Pb, Bi and Po, the cohesive energy is too high.", "A label such as In1 counts that element's sites, in the structure's order.", "The formation energy is relative to hcp Tl, fcc In and trigonal Se.", "Our list of phases has no other structure of this formula, so none was compared.", "The gap in r²SCAN+rVV10 is typically 20 to 30% too narrow, by our tests."], "structure": {"cell": {"a": 19.804, "b": 4.015, "c": 9.675, "beta": 102}, "sites": [["Tl", "2a", 0, 0, 0], ["In", "2d", 0, 0.5, 0.5], ["In", "4i", 0.1394, 0, 0.394], ["In", "4i", 0.218, 0, 0.8395], ["Se", "4i", 0.0871, 0, 0.6214], ["Se", "4i", 0.2604, 0, 0.345], ["Se", "4i", 0.3389, 0, 0.0282], ["Se", "4i", 0.4371, 0, 0.7306]], "relaxed_in": "r²SCAN+rVV10", "before_relaxation": {"source": "a calculated one from the Materials Project", "space_group": "C2/m", "cell": {"a": 20.357, "b": 4.069, "c": 9.913, "beta": 100.95}, "sites": [["Tl", "2a", 0, 0, 0], ["In", "2d", 0, 0.5, 0.5], ["In", "4i", 0.1368, 0, 0.3872], ["In", "4i", 0.2216, 0, 0.8391], ["Se", "4i", 0.0874, 0, 0.615], ["Se", "4i", 0.2579, 0, 0.3443], ["Se", "4i", 0.3365, 0, 0.033], ["Se", "4i", 0.438, 0, 0.7334]]}}, "values": {"formation_energy_eV_per_atom": -0.671, "energy_above_hull_meV_per_atom": 1, "cohesive_energy_eV_per_atom": 3.33, "band_gap_eV": 1.39, "gap_is_direct": false, "least_direct_gap_eV": 1.52, "density_g_per_cm3": 6.22, "volume_Å3_per_atom": 26.87, "magnetic_order": "none", "formation_energy_with_spin_orbit_eV_per_atom": -0.658, "band_gap_with_spin_orbit_eV": 1.34, "least_direct_gap_with_spin_orbit_eV": 1.48, "dimensions_of_bonding": 3, "is_polar": false, "nearest_neighbours_Å": {"In–Se": 2.54, "Tl–Se": 3.32}, "neighbours": {"Tl": "8 Se (4 at 3.32 and 4 at 3.83 Å) [2 more Se at 4.36 Å]", "In1": "6 Se (4 at 2.75 and 2 at 2.77 Å) [InSe₆ octahedron, angles 86 to 94°]", "In2": "6 Se (4 at 2.54 to 2.65 and 2 at 3.50 Å)", "In3": "6 Se at 2.69 to 2.98 Å [InSe₆ octahedron, uneven bonds, angles 77 to 102°]", "Se1": "4 In (1 at 2.62, 2 at 2.75 and 1 at 2.98 Å)", "Se2": "5 In (1 at 2.54, 2 at 2.78 and 2 at 3.50 Å)", "Se3": "3 In (1 at 2.69 and 2 at 2.75 Å) and 2 Tl at 3.83 Å", "Se4": "3 In (2 at 2.65 and 1 at 2.77 Å) and 2 Tl at 3.32 Å"}, "shortest_distances_of_other_pairs_Å": {"In–In": 3.69}, "lowest_mixture_of_other_formulas": [{"formula": "In2Se3", "space_group": "I4_1/amd", "share_of_atoms": 0.714, "formation_energy_eV_per_atom": -0.674, "structure_is_by_analogy": true}, {"formula": "TlInSe2", "space_group": "I4/mcm", "share_of_atoms": 0.286, "formation_energy_eV_per_atom": -0.666, "structure_is_from": "the Materials Project"}], "energy_above_that_mixture_meV_per_atom": 1}, "notes_on_the_results": {"notes": ["Through its 8 Se, Tl shares faces with 2 Tl, edges with 4 In, and corners with 16 In. Through its 6 Se, In1 shares edges with 6 In, and corners with 4 Tl and 4 In (In–Se–In 133°). Through its 6 Se, In2 shares a face with 1 In, edges with 1 Tl and 6 In, and corners with 2 Tl and 4 In (In–Se–In 113 to 137°). Through its 6 Se, In3 shares a face with 1 In, edges with 1 Tl and 4 In, and corners with 4 Tl and 6 In (In–Se–In 113 to 137°).", "No moments survive from a start with parallel spins.", "The band gap is indirect, from a point near k = (1, 0.2, 0) to the zone-boundary point k = (1, 0, 0). The least direct gap lies at the zone-boundary point k = (1, 0, −0.5). Here k is in the reciprocal axes of the conventional cell."], "on_the_method": {"known_error": "On compounds with a large volume per atom in our tests, it missed measured formation enthalpies by 0.06 eV per atom and volumes by 1.7% on average. Its competing phases and elements may have used any of our builds. Put on one zero, their energies agreed within 0.13 meV per atom in nine of ten, but about one magnetic run in fifty ended in another state."}}, "run_times": {"relaxation_and_ground_state": ["The learned potential PET-MAD, first guess at the structure, which DFT may not use (14 atoms): 17 s on 4 vCPUs (AMD EPYC).", "Our DFT code, r²SCAN+rVV10 single point, 2 runs (14 atoms): 15 s (25 k-points) and 29 s (24 k-points, spin-polarised) on 4 vCPUs (Intel Xeon).", "Our DFT code, r²SCAN+rVV10 relaxation, 2 runs (14 atoms): 12 s (108 k-points, 2 steps) and 25 s (24 k-points, 9 steps) on 16 vCPUs (Intel Xeon).", "Our DFT code, r²SCAN+rVV10 single point with band energies, 2 runs (14 atoms, 24 k-points): 13 s (bands at 78 k-points) and 16 s (bands at 41 k-points) on 16 vCPUs (Intel Xeon).", "Our DFT code, r²SCAN+rVV10+SOC single point with band energies (14 atoms, 25 k-points, bands at 10 k-points): 15 s on 16 vCPUs (Intel Xeon).", "Together these used 26 vCPU-minutes."]}}